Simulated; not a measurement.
{"formula": "MgFe6P4", "space_group": "P-6m2", "property": "magnetic moments under pressure", "method": {"name": "r²SCAN, from cells of slightly less and more volume with the shape and atoms relaxed, at 0 K", "program": "dft", "known_error": "In our tests of r²SCAN on three strongly magnetic metals, the net moment's fall with pressure was within 12% of the measured one in two of them, but three times too small in YFe₂, and in 29 crystals whose d ln m/d ln V was 1 or more, another meta-GGA found no magnetic order in half, and typically differed by a factor of two in the rest."}, "notes": ["The remaining notes are on the crystal's structure and ground state.", "r²SCAN puts the magnetic metals Cr, Fe and Co too low in energy beside many of their compounds, so one that has been made can seem unstable, most of all where that element is among its competing phases.", "r²SCAN can give a metal moments that are too large, or that the real one lacks, and can choose the wrong order."], "caution": "Some of these results are doubtful; see the notes after them.", "values": {"log_moment_slope_with_log_volume": 2.52, "hydrostatic_bulk_modulus_GPa": 119}, "structure": {"cell": {"a": 6.785, "c": 3.313}, "sites": [["Mg", "1a", 0, 0, 0], ["Fe", "3j", 0.5368, 0.4632, 0], ["Fe", "3k", 0.1987, 0.8013, 0.5], ["P", "1c", "1/3", "2/3", 0], ["P", "3k", 0.8213, 0.1787, 0.5]], "relaxed_in": "r²SCAN", "starting_structure": "a calculated one, made by putting other elements into a structure from the Materials Project or the Crystallography Open Database and relaxing it with the learned potential PET-OMat"}, "ground_state": {"method": "r²SCAN", "program": "dft", "energy_above_hull_meV_per_atom": 41, "magnetic_order": "ferrimagnetic", "kind_of_order_is_decided_in_this_method": false}, "notes_on_the_results": {"notes": ["With 2% less and more volume (steps of 0.02 in ln V), and the shape and atoms relaxed, in the same magnetic order, the pressure changes by +2.50 and −2.27 GPa, which is a bulk modulus of 119 GPa. Each 1% of volume changes a by 0.27% and c by 0.45%.", "The integral of the spin density's size, which is 1.20 μB per atom, changes by −5.20% when squeezed and by +4.87% when stretched, so d ln m/d ln V is 2.52. The net moment changes by −0.042 and +0.049 μB per formula unit.", "Its elastic constants didn't settle whether the structure is mechanically stable, and these results are for it with its symmetry kept.", "The remaining notes are on the crystal's structure and ground state.", "The magnetic order is undecided, since the lowest states are too close to rank with confidence.", "A non-collinear magnetic order, of which none was calculated, is likely to be lower.", "In its magnetic order, a distortion strains the crystal by up to 1.1% and shifts atoms by up to 0.09 Å, which is averaged out in the structure that is given."]}, "run_times": {"this_property": ["r²SCAN relaxation in a fixed cell, 8 runs (11 atoms, 660 k-points, spin-polarised): from 40 s (2 steps) to 1.7 min (6 steps) on 16 vCPUs (AMD EPYC), summing to 8.6 min."]}}